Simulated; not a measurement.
{"subject": "A step of wet etching: the Si–N bond of Si(NH₂)₃–N(SiH₃)₂, attacked in water by HF₂⁻, with 3 further water molecules", "context": "The cluster is a free molecule that stands for one site of silicon nitride, with no lattice to hold it. The etchant is met in buffered and dilute HF. Clusters and etchants are crossed systematically, so this needn't be a workable etch, and one step's rate isn't a film's etch rate.", "cluster_smiles": "N[Si:1](N)(N)[N:2]([SiH3])[SiH3]", "etchant_smiles": "[F-:3].F", "numbered_atoms": "1 is the centre, 2 leaves it, and 3 or an atom like it attacks. Protons on N, O, S and halogens are free to move, so the names are of the starting forms.", "total_charge": -1, "method": {"search": "A learned potential (OrbMol-v2), with a correction for the solvent that we fitted to DFT, searched at random for the complexes, intermediates and saddles, with protons passing directly or by way of the other molecules. It kept only paths on which the named etchant breaks the named bond, though a water may bind the centre too, and which leave the cluster's other bonds whole. So an attack by another of the molecules, on another bond or on a capping group may be faster. Most of that search ran on a quicker network that we taught to copy the potential, which then refined the lowest. All structures are closed shells, so no path by way of radicals, or of the solid's own electrons and holes, was searched.", "structures_and_vibrations": "B3LYP-D4 in PySCF, in a C-PCM continuum of water with SMD's radii (but at least 2 Å for metals), then converged the lowest candidates, followed each saddle downhill to both its ends by relaxations in short steps, and gave the vibrations, by differences of its forces. Its basis is def2-SVP on H to F, and def2-TZVP on heavier atoms without the main groups' f functions, with diffuse functions on N, chalcogens and halogens. Every structure, vibration and energy here is from DFT or beyond. ", "energies": "Final energies are single points by PySCF, in the def2-TZVPD basis with density fitting, in SMD's continuum of water at 25 °C, with SMD18's radii for Br and I and at least 2 Å for each metal. Elements past Kr have def2's scalar-relativistic core potentials, and there is no other relativity, no spin–orbit coupling and no counterpoise correction. The second continuum is C-PCM, with 1.2 times the van der Waals radii (1.32 Å for H, and at least 2.4 Å for metals) and no surface tensions. The values in a vacuum are on the same structures. There most ions with two or more negative charges don't bind their last electrons, which only the basis holds in. CCSD(T) is a composite estimate of its basis limit in a vacuum, with ωB97M-V's solvation energy added: Hartree–Fock in quadruple zeta, MP2's correlation extrapolated from triple and quadruple zeta (both by PySCF), and Psi4's DLPNO-CCSD(T) less its local MP2 in triple zeta, with its normal cut-offs, but for a tight one on pairs and looser ones on triples. The bases are jun-cc-pV(n+d)Z for H, B to F and Al to Cl, cc-pwCVnZ for the d block, and aug-cc-pwCVnZ less its highest diffuse shell for the heavier p block, with core potentials from Cu on. The d block's outer cores and the heavier p block's d shells are correlated, and other cores are frozen. On 14 small reactions of ours, the local approximation was 0.014 eV (0.6% of their mean size) from canonical CCSD(T) on average, and at most 0.04 eV (3%), and bound every complex a little too weakly.", "charges_and_bond_orders": "Charges, Wiberg's bond orders (both in intrinsic atomic orbitals) and frontier levels are ωB97M-V's in SMD. Atoms are numbered by their lines in that point's own structure, and angles are in degrees.", "free_energies": "A free energy adds to each method's energy the zero-point and thermal terms of a rigid rotor and harmonic oscillator, with Grimme's free-rotor entropy for soft modes, at 1 mol/L. Each state is the lowest arrangement that was found for it, with no symmetry number or entropy of conformers, so values are for one bond. Changes of conformer and of hydrogen bonds, the moves of protons away from an intermediate's centre or within the reactants' and products' complexes, and a metal's uptake of water are all taken to be fast.", "barriers_and_rates": "The barrier is the largest rise in free energy along the path, from the separate reactants, their complex, or any intermediate that is reached before that rise's top. B3LYP-D4, with estimated thermal terms, judges which minima off the path are so reached. But where such a minimum seemed deep enough to raise the barrier, and its way in lay within about 30 kJ/mol of that top, ωB97M-V at 25 °C settles it for all methods. Every method's barrier is along the path that is lowest by ωB97M-V, which needn't be its own lowest. Rates are Eyring's, with no tunnelling or recrossing. The continuum is that of pure water at 25 °C at every temperature, which is a rough stand-in for a hot or concentrated bath, and its own entropy is counted in the energy. Bringing molecules together costs a gas's entropy here, so a barrier from the separate reactants probably grows too fast with temperature, by roughly 15 kJ/mol in 100 K, and these rates give no reliable activation energy."}, "known_errors": "These calculations missed their check against measurements, in every method. On 31 measured rates of molecules in water, ωB97M-V's barriers are 13 kJ/mol (17%) off on average, which is over a hundredfold in rate. It orders 49 of 53 clearly different pairs of molecules' rates rightly, but its differences are about as far off as the measured ones are large. Against 19 etch rates of Si, Ge and their compounds, each taken as one site's barrier, it's 27 kJ/mol (30%) off, and orders only 16 of 21 clear pairs rightly, so it doesn't predict selectivities. Its 22 activation energies are 30 kJ/mol (51%) too low on average. No molecule tested an oxidation, fluoride's attack on Si, or any bond of Si or Ge but Si–O, and nothing tested HfO₂, ZrO₂, a low-k film or any III–V compound but AlN. For Si–N bonds, ωB97M-V's barriers are 38 kJ/mol (40%) too low on average against six etch rates of silicon nitride, and they wrongly make it faster than silica in dilute HF. In our own tests, three new searches in place of the one, with an earlier and less thorough way of following them up, moved 102 barriers by 4 kJ/mol (6%) on average, 13 of them by over 10, and by at most 26. Converging and vibrating the structures again in a triple-zeta basis on every atom moved 21 smaller cases' barriers by 1.2 kJ/mol (1.4%) on average, and by at most 4. The forces leave out the grid's response. Adding it, on a finer grid, moved 34 structures' free energies by 0.3 kJ/mol on average (0.4% of a typical barrier), and by at most 3.", "separate_reactants": {"about": "The zero of every level is the cluster alone at 1 mol/L, and the etchant together with its waters at 1 mol/L, each in the continuum. The etchant's waters are arranged as in a further search, for forms with fewer hydrogen bonds, whose softer vibrations lower the free energy. ", "cluster": {"centre": "Si2", "centre's_charge": 1.73, "centre's_neighbours": [{"atoms": "Si2–N5", "group": "N(Si)(Si), which leaves", "length_ang": 1.753, "bond_order": 0.69, "charge": -1.33, "hydrogen_bonds_accepted": 0}, {"atoms": "Si2–N1", "group": "NH₂", "length_ang": 1.714, "bond_order": 0.82, "charge": -1.05, "hydrogen_bonds_accepted": 0, "angle_from_the_leaving_atom": 118}, {"atoms": "Si2–N3", "group": "NH₂", "length_ang": 1.719, "bond_order": 0.8, "charge": -1.04, "hydrogen_bonds_accepted": 0, "angle_from_the_leaving_atom": 104}, {"atoms": "Si2–N4", "group": "NH₂", "length_ang": 1.718, "bond_order": 0.8, "charge": -1.04, "hydrogen_bonds_accepted": 0, "angle_from_the_leaving_atom": 104}], "highest_filled_eV": -9.353, "lowest_empty_eV": 0.843}, "etchant_with_its_waters": {"molecules": "HF₂⁻ + 3 H₂O", "highest_filled_eV": -11.33, "imaginary_modes_counted_as_real_per_cm": ["52i"]}}, "mechanism": "associative: the centre takes a new group, and the bond breaks afterwards", "lowest_path_found": [{"point": "the reactants' complex", "molecules": "Si₃H₁₃N₄⁺ + 2 F⁻ + 3 H₂O", "free_energy_at_25_C_kJ_per_mol": {"ωB97M-V": 33.6, "PBE0-D3(BJ)": 25.3, "r²SCAN-D4": 19.7, "LC-ωPBE-D3(BJ)": 31.0, "CCSD(T)": 43.1, "ωB97M-V in C-PCM": 39.3}, "energy_without_thermal_terms_by_ωB97M-V_kJ_per_mol": -46.1, "centre": "Si2", "centre's_charge": 1.76, "centre's_neighbours": [{"atoms": "Si2–N5", "group": "N(Si)(Si), which leaves", "length_ang": 1.726, "bond_order": 0.75, "charge": -1.34, "hydrogen_bonds_accepted": 0}, {"atoms": "Si2–N1", "group": "NH₃", "length_ang": 1.811, "bond_order": 0.59, "charge": -0.83, "hydrogen_bonds_accepted": 0, "angle_from_the_leaving_atom": 107}, {"atoms": "Si2–N3", "group": "NH₂", "length_ang": 1.693, "bond_order": 0.87, "charge": -1.04, "hydrogen_bonds_accepted": 0, "angle_from_the_leaving_atom": 109}, {"atoms": "Si2–N4", "group": "NH₂", "length_ang": 1.69, "bond_order": 0.86, "charge": -1.04, "hydrogen_bonds_accepted": 0, "angle_from_the_leaving_atom": 114}]}, {"point": "saddle 1", "what": "Between the two ends of its descents, Si2–F8 forms.", "unstable_mode_per_cm": "106i", "that_mode_mostly_changes": ["Si2–F8"], "free_energy_at_25_C_kJ_per_mol": {"ωB97M-V": 46.5, "PBE0-D3(BJ)": 49.0, "r²SCAN-D4": 36.5, "LC-ωPBE-D3(BJ)": 49.4, "CCSD(T)": 59.4, "ωB97M-V in C-PCM": 58.3}, "energy_without_thermal_terms_by_ωB97M-V_kJ_per_mol": -46.5, "centre": "Si2", "centre's_charge": 1.73, "centre's_neighbours": [{"atoms": "Si2–N5", "group": "N(Si)(Si), which leaves", "length_ang": 1.728, "bond_order": 0.76, "charge": -1.32, "hydrogen_bonds_accepted": 0}, {"atoms": "Si2–N1", "group": "NH₃", "length_ang": 1.842, "bond_order": 0.56, "charge": -0.79, "hydrogen_bonds_accepted": 0, "angle_from_the_leaving_atom": 109}, {"atoms": "Si2–N3", "group": "NH₂", "length_ang": 1.747, "bond_order": 0.76, "charge": -1.02, "hydrogen_bonds_accepted": 1, "angle_from_the_leaving_atom": 110}, {"atoms": "Si2–N4", "group": "NH₂", "length_ang": 1.693, "bond_order": 0.89, "charge": -1.02, "hydrogen_bonds_accepted": 0, "angle_from_the_leaving_atom": 119}, {"atoms": "Si2–F8", "group": "F", "length_ang": 2.375, "bond_order": 0.14, "charge": -0.67, "hydrogen_bonds_accepted": 2, "angle_from_the_leaving_atom": 79}]}, {"point": "intermediate 1", "what": "an adduct", "molecules": "Si₃H₁₃N₄F + F⁻ + 3 H₂O", "free_energy_at_25_C_kJ_per_mol": {"ωB97M-V": 1.1, "PBE0-D3(BJ)": -1.2, "r²SCAN-D4": -9.7, "LC-ωPBE-D3(BJ)": 2.2, "CCSD(T)": 4.8, "ωB97M-V in C-PCM": 8.0}, "energy_without_thermal_terms_by_ωB97M-V_kJ_per_mol": -91.7, "centre": "Si2", "centre's_charge": 1.76, "centre's_neighbours": [{"atoms": "Si2–N5", "group": "N(Si)(Si), which leaves", "length_ang": 1.777, "bond_order": 0.64, "charge": -1.34, "hydrogen_bonds_accepted": 0}, {"atoms": "Si2–N1", "group": "NH₂", "length_ang": 1.74, "bond_order": 0.78, "charge": -0.99, "hydrogen_bonds_accepted": 1, "angle_from_the_leaving_atom": 116}, {"atoms": "Si2–N3", "group": "NH₃", "length_ang": 2.018, "bond_order": 0.41, "charge": -0.78, "hydrogen_bonds_accepted": 0, "angle_from_the_leaving_atom": 91}, {"atoms": "Si2–N4", "group": "NH₂", "length_ang": 1.739, "bond_order": 0.78, "charge": -1.0, "hydrogen_bonds_accepted": 1, "angle_from_the_leaving_atom": 116}, {"atoms": "Si2–F8", "group": "F", "length_ang": 1.723, "bond_order": 0.48, "charge": -0.66, "hydrogen_bonds_accepted": 0, "angle_from_the_leaving_atom": 96}]}, {"point": "saddle 2", "what": "Between the two ends of its descents, Si2–N5 breaks and H16 moves from N3 to N5.", "unstable_mode_per_cm": "76i", "that_mode_mostly_changes": ["Si2–N5", "N5–H16"], "free_energy_at_25_C_kJ_per_mol": {"ωB97M-V": 87.6, "PBE0-D3(BJ)": 79.8, "r²SCAN-D4": 67.8, "LC-ωPBE-D3(BJ)": 95.6, "CCSD(T)": 92.6, "ωB97M-V in C-PCM": 97.8}, "energy_without_thermal_terms_by_ωB97M-V_kJ_per_mol": 7.0, "centre": "Si2", "centre's_charge": 1.89, "centre's_neighbours": [{"atoms": "Si2–N5", "group": "N(Si)(Si), which leaves", "length_ang": 3.11, "bond_order": 0.05, "charge": -1.39, "hydrogen_bonds_accepted": 2}, {"atoms": "Si2–N1", "group": "NH₂", "length_ang": 1.682, "bond_order": 0.88, "charge": -1.04, "hydrogen_bonds_accepted": 0, "angle_from_the_leaving_atom": 77}, {"atoms": "Si2–N3", "group": "NH₃", "length_ang": 1.8, "bond_order": 0.58, "charge": -0.81, "hydrogen_bonds_accepted": 0, "angle_from_the_leaving_atom": 66}, {"atoms": "Si2–N4", "group": "NH₂", "length_ang": 1.701, "bond_order": 0.82, "charge": -1.03, "hydrogen_bonds_accepted": 1, "angle_from_the_leaving_atom": 83}, {"atoms": "Si2–F8", "group": "F", "length_ang": 1.62, "bond_order": 0.62, "charge": -0.57, "hydrogen_bonds_accepted": 0, "angle_from_the_leaving_atom": 169}], "other_changing_bonds": [{"atoms": "N5–H16", "length_ang": 2.04, "bond_order": 0.04}]}, {"point": "the products' complex", "molecules": "SiH₆N₃F₂⁻ + Si₂H₇N + 3 H₂O", "free_energy_at_25_C_kJ_per_mol": {"ωB97M-V": -19.5, "PBE0-D3(BJ)": -17.4, "r²SCAN-D4": -32.0, "LC-ωPBE-D3(BJ)": -8.4, "CCSD(T)": -17.8, "ωB97M-V in C-PCM": -19.0}, "energy_without_thermal_terms_by_ωB97M-V_kJ_per_mol": -101.9, "centre": "Si2", "centre's_charge": 1.82, "centre's_neighbours": [{"atoms": "Si2–N5", "group": "NH(Si)(Si), which leaves", "length_ang": 3.726, "bond_order": 0, "charge": -1.2, "hydrogen_bonds_accepted": 0}, {"atoms": "Si2–N1", "group": "NH₂", "length_ang": 1.766, "bond_order": 0.72, "charge": -1.0, "hydrogen_bonds_accepted": 1}, {"atoms": "Si2–N3", "group": "NH₂", "length_ang": 1.761, "bond_order": 0.72, "charge": -0.99, "hydrogen_bonds_accepted": 1}, {"atoms": "Si2–N4", "group": "NH₂", "length_ang": 1.748, "bond_order": 0.74, "charge": -1.02, "hydrogen_bonds_accepted": 1}, {"atoms": "Si2–F8", "group": "F", "length_ang": 1.738, "bond_order": 0.46, "charge": -0.68, "hydrogen_bonds_accepted": 0}, {"atoms": "Si2–F9", "group": "F", "length_ang": 1.772, "bond_order": 0.42, "charge": -0.65, "hydrogen_bonds_accepted": 1}]}], "barrier": {"at_25_C_kJ_per_mol": {"ωB97M-V": 87.6, "PBE0-D3(BJ)": 81.1, "r²SCAN-D4": 77.5, "LC-ωPBE-D3(BJ)": 95.6, "CCSD(T)": 92.6, "ωB97M-V in C-PCM": 97.8}, "range_over_the_methods_kJ_per_mol": 20.3, "that_range_as_percent_of_ωB97M-V's_barrier": 23, "by_ωB97M-V_it_runs": "from the separate reactants to saddle 2", "its_parts_by_ωB97M-V_kJ_per_mol": {"energy_in_a_vacuum": -1.0, "the_continuum": 7.9, "zero_point_energy": 18.1, "thermal_enthalpy": -6.2, "minus_T_times_entropy": 68.8}, "the_same_rise_by_the_structures'_B3LYP-D4_kJ_per_mol": 92.6}, "rates": [{"celsius": 25, "barrier_by_ωB97M-V_kJ_per_mol": 87.6, "log10_of_the_rate_per_second_with_1_mol_per_L_of_etchant": {"ωB97M-V": -2.6, "PBE0-D3(BJ)": -1.4, "r²SCAN-D4": -0.8, "LC-ωPBE-D3(BJ)": -4.0, "CCSD(T)": -3.4, "ωB97M-V in C-PCM": -4.3}, "log10_of_the_dilute_rate_constant_from_the_separate_reactants_by_ωB97M-V_L_per_mol_s": -2.6}, {"celsius": 80, "barrier_by_ωB97M-V_kJ_per_mol": 100.0, "log10_of_the_rate_per_second_with_1_mol_per_L_of_etchant": {"ωB97M-V": -1.9, "PBE0-D3(BJ)": -0.8, "r²SCAN-D4": 1.0, "LC-ωPBE-D3(BJ)": -3.1, "CCSD(T)": -2.7, "ωB97M-V in C-PCM": -3.4}}], "another_path": {"mechanism": "associative: the centre takes a new group, and the bond breaks afterwards", "points": ["the reactants' complex", "saddle 1", "intermediate 1", {"point": "saddle 3", "what": "Between the two ends of its descents, H15 moves from N3 to O11 and H29 moves from O11 to F9.", "unstable_mode_per_cm": "684i", "that_mode_mostly_changes": ["N3–H15", "O11–H15", "O11–H29", "F9–H29"], "free_energy_at_25_C_kJ_per_mol": {"ωB97M-V": 56.1, "PBE0-D3(BJ)": 43.6, "r²SCAN-D4": 31.2, "LC-ωPBE-D3(BJ)": 54.9, "CCSD(T)": 64.8, "ωB97M-V in C-PCM": 53.3}, "energy_without_thermal_terms_by_ωB97M-V_kJ_per_mol": -25.1, "note": "By ωB97M-V, with the thermal terms, it lies under a neighbouring minimum, and so is no barrier from that side.", "centre": "Si2", "centre's_charge": 1.74, "centre's_neighbours": [{"atoms": "Si2–N5", "group": "N(Si)(Si), which leaves", "length_ang": 1.787, "bond_order": 0.67, "charge": -1.32, "hydrogen_bonds_accepted": 0}, {"atoms": "Si2–N1", "group": "NH₂", "length_ang": 1.768, "bond_order": 0.73, "charge": -0.99, "hydrogen_bonds_accepted": 1, "angle_from_the_leaving_atom": 117}, {"atoms": "Si2–N3", "group": "NH₂", "length_ang": 1.877, "bond_order": 0.56, "charge": -0.93, "hydrogen_bonds_accepted": 1, "angle_from_the_leaving_atom": 98}, {"atoms": "Si2–N4", "group": "NH₂", "length_ang": 1.763, "bond_order": 0.74, "charge": -0.99, "hydrogen_bonds_accepted": 1, "angle_from_the_leaving_atom": 119}, {"atoms": "Si2–F8", "group": "F", "length_ang": 1.783, "bond_order": 0.41, "charge": -0.66, "hydrogen_bonds_accepted": 0, "angle_from_the_leaving_atom": 89}], "other_changing_bonds": [{"atoms": "N3–H15", "length_ang": 1.418, "bond_order": 0.34}, {"atoms": "F9–H29", "length_ang": 1.125, "bond_order": 0.42}, {"atoms": "O11–H15", "length_ang": 1.128, "bond_order": 0.52}, {"atoms": "O11–H29", "length_ang": 1.227, "bond_order": 0.42}]}, {"point": "intermediate 2", "what": "an adduct", "molecules": "Si₃H₁₂N₄F⁻ + HF + 3 H₂O", "free_energy_at_25_C_kJ_per_mol": {"ωB97M-V": 59.8, "PBE0-D3(BJ)": 50.6, "r²SCAN-D4": 40.1, "LC-ωPBE-D3(BJ)": 62.4, "CCSD(T)": 66.1, "ωB97M-V in C-PCM": 55.7}, "energy_without_thermal_terms_by_ωB97M-V_kJ_per_mol": -29.9, "centre": "Si2", "centre's_charge": 1.74, "centre's_neighbours": [{"atoms": "Si2–N5", "group": "N(Si)(Si), which leaves", "length_ang": 1.791, "bond_order": 0.66, "charge": -1.32, "hydrogen_bonds_accepted": 0}, {"atoms": "Si2–N1", "group": "NH₂", "length_ang": 1.771, "bond_order": 0.72, "charge": -0.98, "hydrogen_bonds_accepted": 1, "angle_from_the_leaving_atom": 117}, {"atoms": "Si2–N3", "group": "NH₂", "length_ang": 1.85, "bond_order": 0.59, "charge": -0.98, "hydrogen_bonds_accepted": 1, "angle_from_the_leaving_atom": 98}, {"atoms": "Si2–N4", "group": "NH₂", "length_ang": 1.766, "bond_order": 0.73, "charge": -0.99, "hydrogen_bonds_accepted": 1, "angle_from_the_leaving_atom": 119}, {"atoms": "Si2–F8", "group": "F", "length_ang": 1.798, "bond_order": 0.4, "charge": -0.66, "hydrogen_bonds_accepted": 0, "angle_from_the_leaving_atom": 88}]}, {"point": "saddle 4", "what": "Between the two ends of its descents, Si2–N5 breaks, H26 moves from O10 to N5 and H27 moves from F8 to O10.", "unstable_mode_per_cm": "997i", "that_mode_mostly_changes": ["N5–H26", "O10–H26"], "free_energy_at_25_C_kJ_per_mol": {"ωB97M-V": 89.2, "PBE0-D3(BJ)": 80.9, "r²SCAN-D4": 68.7, "LC-ωPBE-D3(BJ)": 88.3, "CCSD(T)": 99.2, "ωB97M-V in C-PCM": 89.2}, "energy_without_thermal_terms_by_ωB97M-V_kJ_per_mol": 11.7, "centre": "Si2", "centre's_charge": 1.74, "centre's_neighbours": [{"atoms": "Si2–N5", "group": "N(Si)(Si), which leaves", "length_ang": 2.021, "bond_order": 0.43, "charge": -1.24, "hydrogen_bonds_accepted": 1}, {"atoms": "Si2–N1", "group": "NH₂", "length_ang": 1.744, "bond_order": 0.75, "charge": -1.04, "hydrogen_bonds_accepted": 0, "angle_from_the_leaving_atom": 88}, {"atoms": "Si2–N3", "group": "NH₂", "length_ang": 1.772, "bond_order": 0.69, "charge": -0.99, "hydrogen_bonds_accepted": 1, "angle_from_the_leaving_atom": 92}, {"atoms": "Si2–N4", "group": "NH₂", "length_ang": 1.736, "bond_order": 0.79, "charge": -1.03, "hydrogen_bonds_accepted": 0, "angle_from_the_leaving_atom": 90}, {"atoms": "Si2–F9", "group": "F", "length_ang": 1.748, "bond_order": 0.46, "charge": -0.68, "hydrogen_bonds_accepted": 0, "angle_from_the_leaving_atom": 179}], "other_changing_bonds": [{"atoms": "N5–H26", "length_ang": 1.362, "bond_order": 0.37}, {"atoms": "F8–H27", "length_ang": 1.322, "bond_order": 0.27}, {"atoms": "O10–H26", "length_ang": 1.178, "bond_order": 0.46}, {"atoms": "O10–H27", "length_ang": 1.077, "bond_order": 0.57}]}, "the products' complex"], "barrier_at_25_C_kJ_per_mol": {"ωB97M-V": 89.2, "PBE0-D3(BJ)": 82.1, "r²SCAN-D4": 78.5, "LC-ωPBE-D3(BJ)": 88.3, "CCSD(T)": 99.2, "ωB97M-V in C-PCM": 89.2}}, "net_reaction": {"about": "That bond's reaction with the neutral reagent, between separate molecules in the continuum with no explicit water, each at 1 mol/L but for water, which is pure. Against eight measured equilibria, ωB97M-V's net reactions are 28 kJ/mol (109%) too favourable for the four in which HF replaces a borate's OH, and 6 (47%) off on average for the rest. Against the NBS tables (Wagman et al., J. Phys. Chem. Ref. Data 11, Suppl. 2, 1982), ωB97M-V in SMD hydrates a lone HF 14 kJ/mol (43%) too weakly, and a water 4 kJ/mol (16%) too strongly, which by itself makes the side with HF too high.", "smiles": "F + N[Si](N)(N)N([SiH3])[SiH3] >> N[Si](N)(N)F + [SiH3]N[SiH3]", "free_energy_at_25_C_kJ_per_mol": {"ωB97M-V": -86.0, "PBE0-D3(BJ)": -80.4, "r²SCAN-D4": -90.2, "LC-ωPBE-D3(BJ)": -79.3, "CCSD(T)": -84.6, "ωB97M-V in C-PCM": -86.5}, "energy_without_thermal_terms_by_ωB97M-V_kJ_per_mol": -65.7}, "other_saddles_or_held_points": {"about": "These are the structures' own B3LYP-D4 energies, with no thermal terms, above the reactants' complex. None is on the paths above.", "list": [{"between": ["intermediate 1", "a side reaction's product"], "is_a_saddle": true, "energy_kJ_per_mol": 42.9, "changing_bonds_ang": ["Si–F 2.38", "N–Si 2.85"]}, {"between": ["the products' complex", "an adduct"], "is_a_saddle": true, "energy_kJ_per_mol": 62.3, "changing_bonds_ang": ["Si–N 2.42"]}, {"between": ["an adduct", "a side reaction's product"], "is_a_saddle": true, "energy_kJ_per_mol": 62.5, "changing_bonds_ang": ["Si–F 2.39", "Si–F 1.92"]}, {"between": ["the products' complex", "a side reaction's product"], "is_a_saddle": true, "energy_kJ_per_mol": 64.9, "changing_bonds_ang": ["N–Si 2.96", "Si–N 2.44"]}, {"between": ["the products' complex", "an adduct"], "is_a_saddle": true, "energy_kJ_per_mol": 66.0, "changing_bonds_ang": ["Si–N 2.65", "N–H 1.92"]}, {"between": ["the products' complex", "an adduct"], "is_a_saddle": true, "energy_kJ_per_mol": 66.6, "changing_bonds_ang": ["Si–N 2.43"]}, {"between": ["intermediate 1", "an adduct"], "is_a_saddle": true, "energy_kJ_per_mol": 71.3, "changing_bonds_ang": ["N–H 1.15", "O–H 1.42", "O–H 1.15", "O–H 1.29"]}, {"between": ["an adduct", "a side reaction's product"], "is_a_saddle": true, "energy_kJ_per_mol": 71.4, "changing_bonds_ang": ["N–Si 2.80", "N–H 1.25", "O–H 1.28"]}, {"between": ["an adduct", "an adduct"], "is_a_saddle": true, "energy_kJ_per_mol": 72.9, "changing_bonds_ang": ["N–H 1.23", "O–H 1.31"]}, {"between": ["an adduct", "an adduct"], "is_a_saddle": true, "energy_kJ_per_mol": 79.1, "changing_bonds_ang": ["N–H 1.26", "O–H 1.26"]}, {"between": ["intermediate 1", "an adduct"], "is_a_saddle": true, "energy_kJ_per_mol": 84.3, "changing_bonds_ang": ["N–H 1.33", "O–H 1.18"]}, {"between": ["intermediate 1", "an adduct"], "is_a_saddle": true, "energy_kJ_per_mol": 85.8, "changing_bonds_ang": ["Si–F 2.52"]}]}, "starts_in_the_search": 8603, "series": ["Si–N(SiH₃)₂, with NH₂ or OH on the centre, in which what changes is the number of OH groups on the centre", "Si–N(SiH₃)₂, with NH₂ or F on the centre, in which what changes is the number of F groups on the centre", "Si(NH₂)₃ bound to N, in which what changes is the group that leaves", "Si(NH₂)₃ bound to SiH₃ through a bridge, in which what changes is the bridge", "Si(NH₂)₃–N(SiH₃)₂ with each etchant"], "structures_ang": {"the separate cluster": ["N 1.807 -1.118 0.863", "Si 0.476 -0.040 0.820", "N 1.180 1.517 1.002", "N -0.638 -0.689 1.956", "N -0.447 0.081 -0.665", "Si -1.771 -1.019 -0.920", "Si 0.114 1.170 -1.901", "H 1.645 -2.122 0.871", "H 2.655 -0.896 0.346", "H 0.599 2.352 0.958", "H 1.931 1.647 1.678", "H -1.552 -0.261 2.090", "H -0.289 -1.055 2.839", "H -2.937 -0.713 -0.053", "H -2.219 -0.906 -2.331", "H -1.373 -2.428 -0.673", "H -0.627 0.890 -3.157", "H -0.118 2.595 -1.552", "H 1.563 0.993 -2.170"], "the reactants' complex": ["N -1.098 -0.314 0.250", "Si 0.306 0.338 1.190", "N 0.057 -0.030 2.824", "N 1.628 -0.413 0.452", "N 0.290 2.053 0.997", "Si -0.984 3.048 1.657", "Si 1.623 2.794 0.142", "F -1.274 -2.944 -0.015", "F -0.985 0.115 -2.351", "O 1.342 -1.093 -2.549", "O -2.370 -2.176 -2.362", "O 0.871 -3.562 -1.294", "H -1.998 0.030 0.603", "H -1.153 -1.376 0.252", "H 0.302 0.625 3.562", "H 0.008 -0.987 3.166", "H 2.530 -0.494 0.914", "H 1.679 -0.595 -0.554", "H -1.338 4.125 0.701", "H -2.171 2.193 1.896", "H -0.587 3.680 2.941", "H 1.391 4.261 0.178", "H 1.690 2.354 -1.272", "H 2.925 2.510 0.790", "H -1.053 -0.052 -0.783", "H 0.465 -0.627 -2.510", "H 1.169 -1.986 -2.174", "H -1.894 -1.314 -2.445", "H -2.026 -2.538 -1.511", "H 0.625 -4.265 -1.913", "H 0.031 -3.361 -0.782"], "saddle 1": ["N -1.344 0.231 0.266", "Si 0.262 0.184 -0.635", "N -0.279 1.124 -2.004", "N 0.734 -1.249 -1.404", "N 1.438 1.078 0.260", "Si 1.489 2.810 0.101", "Si 2.648 0.287 1.244", "F 0.639 -1.271 1.204", "F -2.848 -1.737 -0.646", "O -1.191 -3.227 0.805", "O -2.466 -0.583 -3.006", "O -0.689 -0.329 3.210", "H -1.243 0.133 1.287", "H -1.847 1.109 0.098", "H -0.779 1.999 -1.852", "H 0.387 1.257 -2.766", "H 0.399 -1.453 -2.341", "H 1.005 -2.076 -0.886", "H 0.111 3.361 0.052", "H 2.211 3.266 -1.115", "H 2.174 3.379 1.287", "H 3.171 -0.965 0.657", "H 3.804 1.237 1.236", "H 2.307 0.125 2.675", "H -1.987 -0.552 -0.066", "H -1.843 -2.737 0.243", "H -0.484 -2.562 0.969", "H -1.729 0.023 -2.761", "H -2.657 -1.068 -2.162", "H -1.294 -1.023 3.509", "H -0.100 -0.771 2.541"], "intermediate 1": ["N 1.088 -0.426 0.973", "Si -0.334 0.537 0.695", "N 0.035 0.324 -1.277", "N -1.951 -0.011 0.361", "N -0.074 2.292 0.585", "Si 1.524 2.895 0.844", "Si -1.447 3.300 0.300", "F -0.668 0.519 2.386", "F -0.019 -2.270 -2.267", "O 0.912 -3.298 1.300", "O 1.594 -3.999 -1.330", "O -1.996 -2.763 -0.602", "H 1.818 -0.501 0.268", "H 1.501 -0.378 1.901", "H -0.637 0.847 -1.844", "H 0.952 0.705 -1.523", "H -2.638 0.081 1.106", "H -2.386 0.168 -0.541", "H 2.484 2.352 -0.156", "H 2.054 2.541 2.188", "H 1.520 4.374 0.724", "H -2.102 2.981 -0.998", "H -1.018 4.720 0.264", "H -2.486 3.156 1.354", "H 0.017 -0.662 -1.623", "H 1.179 -3.610 0.406", "H 0.865 -2.318 1.194", "H 0.993 -3.302 -1.742", "H 2.496 -3.720 -1.543", "H -1.266 -2.639 -1.264", "H -2.008 -1.894 -0.139"], "saddle 2": ["N -1.682 0.088 2.018", "Si -1.121 -0.838 0.730", "N 0.672 -0.976 0.810", "N -1.522 -0.617 -0.909", "N 0.353 1.873 0.341", "Si 1.169 2.402 1.722", "Si -0.687 2.857 -0.550", "F -1.616 -2.345 1.058", "F 1.676 -2.838 -0.716", "O -0.341 -4.508 -0.647", "O 0.778 -1.278 -2.625", "O 2.131 1.054 -1.711", "H 1.686 0.253 -2.067", "H -1.551 1.096 2.032", "H 1.095 -1.749 0.193", "H 1.014 -0.053 0.480", "H -1.576 0.333 -1.280", "H -2.312 -1.163 -1.254", "H 0.278 2.863 2.840", "H 2.119 3.542 1.502", "H 1.996 1.302 2.305", "H -0.075 4.112 -1.097", "H -1.222 2.138 -1.749", "H -1.903 3.319 0.199", "H -2.516 -0.202 2.526", "H 0.442 -3.895 -0.682", "H 1.022 -1.106 1.766", "H -0.061 -1.066 -2.160", "H -0.981 -4.035 -0.094", "H 1.202 -1.924 -2.002", "H 1.531 1.363 -0.978"], "the products' complex": ["N -2.051 -0.352 -1.828", "Si -1.056 0.362 -0.556", "N -0.313 -0.717 0.621", "N -0.747 2.080 -0.473", "N 1.466 2.117 1.550", "Si 1.010 2.067 3.208", "Si 2.941 1.645 0.799", "F -2.456 0.524 0.461", "F 0.372 0.169 -1.587", "O -2.635 -3.050 -1.732", "O 1.382 -2.346 -2.059", "O -0.388 -3.396 -0.119", "H -1.670 -0.261 -2.769", "H -1.190 -3.445 -0.687", "H 0.704 -0.677 0.658", "H -0.407 -2.445 0.202", "H 1.076 -1.422 -1.946", "H -0.222 2.510 -1.231", "H 2.199 2.364 4.046", "H -0.049 3.076 3.470", "H 0.471 0.748 3.649", "H 4.072 1.988 1.698", "H 3.097 2.359 -0.495", "H 3.031 0.185 0.509", "H -3.015 -0.018 -1.838", "H 0.660 2.148 0.890", "H -0.673 -0.626 1.569", "H -1.512 2.688 -0.186", "H -2.523 -3.366 -2.641", "H -2.402 -2.069 -1.768", "H 0.827 -2.840 -1.415"], "saddle 3": ["N 1.356 0.610 0.342", "Si -0.013 -0.508 0.279", "N -1.191 0.937 0.069", "N -0.615 -1.215 -1.219", "N -0.650 -1.107 1.837", "Si 0.387 -2.113 2.797", "Si -2.263 -0.773 2.355", "F 1.195 -1.819 0.319", "F 0.910 3.948 -1.565", "O 0.557 0.123 -3.393", "O -0.650 2.254 -2.042", "O 2.838 0.833 -1.985", "H 2.290 0.744 -1.144", "H 1.451 0.346 -3.045", "H -0.881 1.677 -1.100", "H -2.174 0.690 -0.063", "H -0.433 -2.208 -1.348", "H -1.582 -1.018 -1.474", "H 0.492 -3.526 2.348", "H 1.755 -1.557 2.949", "H -0.189 -2.167 4.172", "H -2.645 -1.725 3.431", "H -3.242 -0.940 1.249", "H -2.450 0.601 2.897", "H -1.168 1.607 0.841", "H 0.161 -0.420 -2.652", "H 2.145 0.285 0.899", "H -0.234 1.591 -2.642", "H 0.176 3.128 -1.797", "H 3.516 0.145 -1.913", "H 1.153 1.575 0.598"], "intermediate 2": ["N 1.321 0.642 0.365", "Si -0.041 -0.488 0.290", "N -1.233 0.914 0.089", "N -0.616 -1.216 -1.213", "N -0.650 -1.127 1.848", "Si 0.394 -2.172 2.756", "Si -2.242 -0.758 2.401", "F 1.202 -1.787 0.323", "F 0.934 3.983 -1.647", "O 0.579 0.104 -3.372", "O -0.645 2.255 -2.126", "O 2.833 0.837 -1.938", "H 2.274 0.757 -1.102", "H 1.470 0.326 -3.015", "H -0.874 1.744 -1.246", "H -2.210 0.663 -0.070", "H -0.427 -2.210 -1.326", "H -1.583 -1.030 -1.475", "H 0.500 -3.566 2.250", "H 1.761 -1.624 2.940", "H -0.179 -2.291 4.129", "H -2.604 -1.682 3.508", "H -3.263 -0.940 1.334", "H -2.400 0.627 2.925", "H -1.228 1.598 0.847", "H 0.172 -0.434 -2.630", "H 2.101 0.330 0.941", "H -0.218 1.567 -2.695", "H 0.254 3.217 -1.854", "H 3.517 0.157 -1.847", "H 1.099 1.606 0.611"], "saddle 4": ["N 1.371 0.520 1.883", "Si 0.835 -0.977 1.167", "N 1.185 -1.201 -0.555", "N -0.001 -2.217 2.049", "N -0.928 -0.083 0.747", "Si -2.168 -1.089 0.009", "Si -1.558 0.873 2.090", "F -1.449 1.334 -3.067", "F 2.357 -1.741 1.563", "O -0.403 1.735 -0.946", "O 0.931 0.899 -4.170", "O 2.154 1.097 -1.596", "H 2.337 0.555 2.197", "H 1.118 1.413 1.469", "H 0.402 -1.316 -1.196", "H 1.842 -1.960 -0.734", "H -0.931 -2.101 2.438", "H 0.543 -2.870 2.606", "H -3.148 -0.230 -0.704", "H -1.569 -2.020 -0.973", "H -2.915 -1.874 1.025", "H -3.031 1.005 1.895", "H -1.354 0.230 3.408", "H -0.994 2.241 2.094", "H 2.924 1.432 -1.113", "H -0.636 0.871 -0.181", "H -0.904 1.554 -1.883", "H 0.017 1.050 -3.817", "H 1.496 0.988 -3.378", "H 1.911 0.204 -1.173", "H 0.565 1.677 -1.152"]}, "run_times": ["search by a learned potential (OrbMol-v2) plus a model of solvation (31 atoms): 802 s on 32 vCPUs (AMD EPYC).", "convergence of saddles, with the descents to their ends, by B3LYP-D4 in C-PCM water, in PySCF, 22 runs (31 atoms): 118 to 1,456 s each on 16 vCPUs (AMD EPYC, Intel Xeon).", "relaxation of the lowest candidates by B3LYP-D4 in C-PCM water, in PySCF, 4 runs (31 atoms): 482 to 572 s each on 16 vCPUs (AMD EPYC, Intel Xeon).", "vibrations by B3LYP-D4 in C-PCM water, in PySCF, 8 runs (31 atoms): 605 to 914 s each on 32 vCPUs (AMD EPYC).", "search by a learned potential (OrbMol-v2) plus a model of solvation, 3 runs (11 to 19 atoms): 122 to 350 s each on 16 vCPUs (AMD EPYC).", "relaxation of the lowest candidates by B3LYP-D4 in C-PCM water, in PySCF (19 atoms): 196 s on 8 vCPUs (AMD EPYC).", "vibrations by B3LYP-D4 in C-PCM water, in PySCF (19 atoms): 234 s on 16 vCPUs (AMD EPYC).", "relaxation of the lowest candidates by B3LYP-D4 in C-PCM water, in PySCF, 4 runs (2 to 12 atoms): 12 to 105 s each on 4 vCPUs (AMD EPYC).", "vibrations by B3LYP-D4 in C-PCM water, in PySCF, 4 runs (2 to 12 atoms): 7 to 189 s each on 4 vCPUs (AMD EPYC).", "search by a learned potential (OrbMol-v2) plus a model of solvation, 2 runs (2 to 10 atoms): 11 to 133 s each on 4 vCPUs (AMD EPYC).", "def2-TZVPD single points in PySCF, in four functionals in SMD water, and in ωB97M-V also in C-PCM and a vacuum, 8 runs (31 atoms): 459 to 780 s each on 8 vCPUs (AMD EPYC, Intel Xeon).", "def2-TZVPD single points in PySCF, in four functionals in SMD water, and in ωB97M-V also in C-PCM and a vacuum, 5 runs (2 to 19 atoms): 11 to 182 s each on 4 vCPUs (AMD EPYC, Intel Xeon)."]}